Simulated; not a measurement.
{"formula": "MnFe3S4", "space_group": "P-43m", "property": "band gap", "method": {"name": "HSE06, without phonons or spin–orbit coupling", "program": "dft", "known_error": "In our tests on 44 magnetic insulators of 3d metals, HSE06 missed the measured gap, mostly an edge of absorption, by 0.7 eV on average, and was usually too wide."}, "notes": ["Whether the gap is direct is judged in the zone of the magnetic cell, which is twice as large as the crystal's primitive cell and folds its bands.", "HSE06 can open a false gap in a magnetic chalcogenide, pnictide or intermetallic compound of V, Cr, Fe, Co or Ni that is really a metal, or make a real gap far too wide: in one of our tests three times the measured one.", "The remaining notes are on the crystal's structure and ground state.", "r²SCAN's large moments can open a gap in a chalcogenide or pnictide of Fe, Co or Ni that is really a metal, as FeSe is, though a real gap may also be over twice as wide.", "r²SCAN can choose the wrong magnetic order, or give one to a crystal that really has none."], "caution": "The crystal's structure or ground state is in some doubt; see the notes after the results.", "structure": {"cell": {"a": 5.416}, "sites": [["Mn", "1a", 0, 0, 0], ["Fe", "3d", 0.5, 0, 0], ["S", "4e", 0.2438, 0.2438, 0.2438]], "relaxed_in": "r²SCAN", "starting_structure": "a calculated one from the Alexandria database"}, "values": {"band_gap_eV": 2.41, "gap_type": "indirect", "least_direct_gap_eV": 2.59}, "ground_state": {"method": "r²SCAN", "program": "dft", "energy_above_hull_meV_per_atom": 98, "band_gap_eV": 0.47, "magnetic_order": "antiferromagnetic"}, "notes_on_the_results": {"notes": ["The remaining notes are on the crystal's structure and ground state.", "In its magnetic order, a distortion strains the crystal by up to 2.0% and shifts atoms by up to 0.03 Å, which is averaged out in the structure that is given."]}, "run_times": {"this_property": ["HSE06 single point (16 atoms, 32 k-points, spin-polarised): 90 s on 16 vCPUs (Intel Xeon)."]}}